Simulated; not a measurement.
{"formula": "PbI2", "space_group": "P6_3mc", "property": "orbital make-up of the electronic states", "method": {"name": "r²SCAN+rVV10, with Löwdin's projections of the states", "program": "our DFT code", "known_error": "In our tests on 61 crystals, our DFT code and VASP agreed within 0.05 eV on a centre and 1 point on a share nine times in ten, but another choice of orbitals often changes a share by 10 to 60% of itself, and typically moves a centre by 0.1 eV, or by 0.3 for an early metal's d and 0.7 for a metal's p."}, "notes": ["Our DFT code projects the states on free atoms' orbitals, made orthogonal by Löwdin's method, and our own script averages over energy, so counts and shares are approximate.", "A shell's centre is the mean energy of the middle 80% of its filled states, over all its element's atoms, and its marks are the means around their 10% and 90% points. Its count includes its share of the bonds, so a formally empty shell has one too.", "Energies are from the valence-band top, and states are counted down to −17 eV. A shell may have gaps between its marks, so its centre is a mean and needn't be a level. Weight in a distant band can pull a mark far out, and the centre too.", "The shares of the highest filled and the lowest empty state are means over any states that are degenerate with them. Those within 0.3 eV can differ, since a flatter band nearby can outweigh that state.", "The rest of the states lies in shells that aren't named, such as most elements' outer s, or in no orbital, as between the atoms.", "These states are calculated without spin–orbit coupling, which would split I 5p and Pb 6p.", "The remaining notes are on the crystal's structure and ground state.", "Without spin–orbit coupling, the gap in r²SCAN+rVV10 of a halide of Tl or Pb is typically about 10% too narrow.", "With spin–orbit coupling a gap in r²SCAN+rVV10 is usually too narrow, so it needn't be nearer the real one than the gap without."], "structure": {"cell": {"a": 4.561, "c": 28.228}, "sites": [["Pb", "2b", "1/3", "2/3", 0], ["Pb", "2b", "1/3", "2/3", 0.2498], ["I", "2a", 0, 0, 0.0667], ["I", "2a", 0, 0, 0.3164], ["I", "2b", "1/3", "2/3", 0.4334], ["I", "2b", "1/3", "2/3", 0.6831]], "relaxed_in": "r²SCAN+rVV10", "starting_structure": "a calculated one from the Materials Project"}, "values": {"filled_shells": {"Pb 6s": {"electrons_per_atom": 2.0, "centre_eV": -6.91, "lower_mark_eV": -8.5, "upper_mark_eV": -1.4}, "Pb 6p": {"electrons_per_atom": 1.6, "centre_eV": null, "lower_mark_eV": null, "upper_mark_eV": -1.5}, "I 5p": {"electrons_per_atom": 5.3, "centre_eV": -1.56, "lower_mark_eV": -3.1, "upper_mark_eV": -0.5}}, "shares_within_0.3_eV_of_the_valence_band_top_percent": {"I 5p": 84, "Pb 6s": 14, "Pb 6p": 1, "the rest": 1}, "shares_within_0.3_eV_of_the_conduction_band_bottom_percent": {"Pb 6p": 78, "I 5p": 7, "the rest": 14}, "shares_of_the_highest_filled_state_percent": {"I 5p": 83, "Pb 6s": 15, "the rest": 2}, "shares_of_the_lowest_empty_state_percent": {"Pb 6p": 82, "I 5p": 2, "the rest": 17}}, "ground_state": {"method": "r²SCAN+rVV10", "program": "our DFT code", "energy_above_hull_meV_per_atom": 0, "magnetic_order": "none"}, "notes_on_the_results": {"notes": ["Part of Pb 6p lies far down, among the s bands, which pull its lower mark down to −11.2 eV, and can pull its centre too, which comes out at −3.20 eV, so neither is given as a value."]}, "run_times": {"this_property": ["Our DFT code, r²SCAN+rVV10 single point with density of states (12 atoms, 147 k-points, 588-point k-mesh for the density of states): 46 s on 16 vCPUs (AMD EPYC)."]}}